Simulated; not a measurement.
{"formula": "La4NiSi3", "space_group": "Pmm2", "property": "Bader charges", "method": {"name": "r²SCAN, with Bader's analysis of the density", "program": "our DFT code", "known_error": "In our tests on over 100 crystals, our DFT code's and VASP's mean charges of an element differed by 0.01 e in the median, and by about 0.3 e at most, in perchlorates, where our DFT code's match a calculation with all the electrons."}, "notes": ["Sites are numbered by element in the order of the structure's list, and are given only where an element's atoms differ by 0.05 e or more.", "A Bader charge is not an oxidation state: in a salt it's usually smaller, and in an alloy it also counts how the atoms share the space.", "Our own script averages the atoms' charges, and gives any maximum of the density on a bond between two like atoms of a non-metal or metalloid to those atoms.", "Electrons between the atoms, as in an electride, count as an atom's unless the density has a maximum there."], "caution": "The crystal's structure or ground state is in some doubt; see the notes after the results.", "structure": {"cell": {"a": 4.075, "b": 4.456, "c": 11.192}, "sites": [["La", "1a", 0, 0, 0], ["La", "1b", 0, 0.5, 0.4891], ["La", "1c", 0.5, 0, 0.7093], ["La", "1d", 0.5, 0.5, 0.2162], ["Ni", "1a", 0, 0, 0.3053], ["Si", "1b", 0, 0.5, 0.7884], ["Si", "1c", 0.5, 0, 0.4102], ["Si", "1d", 0.5, 0.5, 0.9197]], "relaxed_in": "r²SCAN", "starting_structure": "a calculated one from the Alexandria database"}, "values": {"mean_charges_e": {"La": 1.19, "Ni": -1.14, "Si": -1.21}, "charges_of_unlike_sites_e": {"La1": 1.19, "La2": 1.23, "La3": 1.22, "La4": 1.13}, "mean_basin_volumes_Å3": {"La": 25.7, "Ni": 22.4, "Si": 26.0}}, "ground_state": {"method": "r²SCAN", "program": "our DFT code", "energy_above_hull_meV_per_atom": 79, "magnetic_order": "ferromagnetic", "kind_of_order_is_decided_in_this_method": false}, "notes_on_the_results": {"notes": ["The remaining notes are on the crystal's structure and ground state.", "The magnetic order is undecided, since a rougher run with opposed spins, which are slight within the atomic spheres, ended near or below parallel spins and wasn't followed up. DFT often gives a metal weak moments that the real one lacks, so this one's may not be real."]}, "run_times": {"this_property": ["Our DFT code, r²SCAN single point with Bader charges (8 atoms, 432 k-points, spin-polarised): 62 s on 16 vCPUs (AMD EPYC)."]}}